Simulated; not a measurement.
{"material": "A stack of MoSe₂, WSe₂ and MoSe₂, from the bottom, stacked as AbA BcB AbA", "series": ["A stack of MoSe₂, WSe₂ and MoSe₂, from the bottom: the stacking changes"], "method": "Plane-wave PAW DFT in VASP, with static nuclei and a dipole correction, for a free-standing stack. It's relaxed in r²SCAN+rVV10 at 380 eV and 12×12 k-points, and again in each of rev-vdW-DF2, optB86b-vdW and LDA, on that method's own lattice. The layers are strained to one lattice, at which their tensions cancel, so there is no moiré. HSE06-D3(BJ) gives single points on the r²SCAN+rVV10 structures, at 350 eV and 9×9 k-points. Levels are generalised Kohn–Sham ones, on the mesh and the lines of symmetry, or for HSE06 on its mesh and at the main method's edges and valleys. Spin–orbit coupling is left out unless it's named, and starts with spin were tried in r²SCAN+rVV10. Each layer's type of structure is assumed, and it may never have been made in that form. The stacking is chosen, and keeps its threefold symmetry. It needn't be the lowest. The FFT grids are set by hand, so that compared runs share them, and VASP warns wherever one is under its accurate size.", "definitions": "A stacking's letters are its planes' sites from the bottom, with capitals for the anions and a space between layers. Two layers are parallel if the sites run the same way from the first plane of each to its second. The binding energy is against the layers alone on the same lattice, per area of one interface, and a spacing is between the facing planes of atoms. The potential's step is the electrostatic potential in the vacuum above less that below, and so is positive where the dipole points up. An electron's vacuum level is that much higher below than above. The polarisation is the dipole per area, which is ε₀ times the step. The moved electrons are those that cross the middle of a gap as the layers are put together.", "known_errors": ["Against measurements, r²SCAN+rVV10's mean absolute error, as a share of their mean, is 16% for the steps of BN's and four dichalcogenides' parallel stacks of 2 to 6 layers (chiefly Wang et al., arXiv:2108.07659, and Cao et al., arXiv:2407.20303; 14 values, mostly too low; 18% in changes between like cases, with 13 of 16 the right way; mark met); 0.3% for hexagonal layers' lattice constants, against their bulk crystals' (11 values, mostly too high; 2.2% in changes between like cases, with 53 of 53 the right way; mark met); 1.6% for the distances between layers' middles, against their bulk crystals' (13 values, mostly too high; 3.4% in changes between like cases, with 67 of 67 the right way; mark met). The marks are our own, and were set beforehand.", "r²SCAN+rVV10's steps are 10% off measured ones in bilayers and 20% in thicker stacks, for BN and dichalcogenides. It puts MoS₂'s above those of WS₂, MoSe₂ and WSe₂, where the one study of all four puts it lowest.", "The LDA has no long-range dispersion. Its binding energies in an early sample of bilayers differ from r²SCAN+rVV10's by 34% (144 cases, mostly below, and 50% at worst).", "Band edges and gaps weren't checked against measurements. These methods' gaps, HSE06's included, are usually under a free layer's quasiparticle gap."], "layers": [{"layer": "MoSe₂", "structure": "trigonal prismatic (H)", "r²SCAN+rVV10": {"own_lattice_constant_A": 3.302, "strain_percent": 0.01, "size_of_its_own_step_V": 0.0}}, {"layer": "WSe₂", "structure": "trigonal prismatic (H)", "r²SCAN+rVV10": {"own_lattice_constant_A": 3.303, "strain_percent": -0.02, "size_of_its_own_step_V": 0.0}}], "each_layer_against_the_one_below": ["parallel", "parallel"], "lattice_constant_A": {"r²SCAN+rVV10": 3.303, "rev-vdW-DF2": 3.296, "optB86b-vdW": 3.293, "LDA": 3.247}, "binding_energy_meV_per_A2": {"r²SCAN+rVV10": 21.47, "LDA": 12.57}, "spacings_from_the_bottom_A": {"r²SCAN+rVV10": [3.27, 3.27], "rev-vdW-DF2": [3.172, 3.172], "optB86b-vdW": [3.184, 3.184], "LDA": [3.066, 3.066]}, "potential's_step_mV": {"r²SCAN+rVV10": 0.0, "rev-vdW-DF2": 0.0, "optB86b-vdW": 0.0, "LDA": 0.0, "HSE06-D3(BJ)": 0.0}, "methods_agree_on_its_sign": "too small to tell", "polarisation_pC_per_m": {"r²SCAN+rVV10": 0.0, "rev-vdW-DF2": 0.0, "optB86b-vdW": 0.0, "LDA": 0.0, "HSE06-D3(BJ)": 0.0}, "electrons_moved_up_across_each_gap_1e12_per_cm2": {"r²SCAN+rVV10": [0.32, -0.32]}, "gap_eV": {"r²SCAN+rVV10": 1.163, "rev-vdW-DF2": 1.03, "rev-vdW-DF2 with spin–orbit coupling": 0.908, "optB86b-vdW": 1.055, "LDA": 0.965, "HSE06": 1.538}, "valence_and_conduction_edges_against_the_vacuum_above_eV": {"r²SCAN+rVV10": [-5.163, -4.0], "rev-vdW-DF2": [-5.165, -4.135], "rev-vdW-DF2 with spin–orbit coupling": [-5.076, -4.168], "optB86b-vdW": [-5.131, -4.077], "LDA": [-5.132, -4.167], "HSE06": [-5.346, -3.808]}, "their_places": {"r²SCAN+rVV10": ["Γ, with 17%, 67% and 17% on the layers from the bottom", "K, with 50%, 0% and 50% on the layers from the bottom"], "rev-vdW-DF2 with spin–orbit coupling": ["K, with 1%, 98% and 1% on the layers from the bottom", "0.56 of the way from Γ to K, with 35%, 31% and 35% on the layers from the bottom"], "HSE06": ["Γ, with 16%, 67% and 16% on the layers from the bottom", "K, with 50%, 0% and 50% on the layers from the bottom"]}, "r²SCAN+rVV10_structure": {"cell_A": [[2.8601, -1.6513, 0.0], [2.8601, 1.6513, 0.0], [0.0, 0.0, 31.0]], "fractional_positions": {"Se": "0.0000 0.0000 0.2336; 0.0000 0.0000 0.3407; 0.3333 0.3333 0.4462; 0.3333 0.3333 0.5538; 0.0000 0.0000 0.6593; 0.0000 0.0000 0.7664", "Mo": "0.3333 0.3333 0.2871; 0.3333 0.3333 0.7129", "W": "0.6667 0.6667 0.5000"}}, "run_times": ["r²SCAN+rVV10 relaxation in VASP, 8 runs (3 atoms): 31 to 112 s each on 8 vCPUs (AMD EPYC).", "r²SCAN+rVV10 relaxation in VASP, 5 runs (3 to 9 atoms): 89 to 441 s each on 16 vCPUs (AMD EPYC, Intel Xeon).", "r²SCAN+rVV10 single point and bands in VASP (9 atoms): 235 s on 16 vCPUs (Intel Xeon).", "rev-vdW-DF2 relaxation in VASP, 11 runs (3 to 9 atoms): 29 to 471 s each on 8 vCPUs (AMD EPYC).", "rev-vdW-DF2 single point and bands in VASP (9 atoms): 75 s on 16 vCPUs (AMD EPYC).", "rev-vdW-DF2 single point and bands with spin–orbit coupling in VASP (9 atoms): 452 s on 32 vCPUs (AMD EPYC).", "optB86b-vdW relaxation in VASP, 11 runs (3 to 9 atoms): 61 to 463 s each on 8 vCPUs (AMD EPYC, Intel Xeon).", "optB86b-vdW single point and bands in VASP (9 atoms): 77 s on 16 vCPUs (AMD EPYC).", "LDA relaxation in VASP, 11 runs (3 to 9 atoms): 29 to 118 s each on 8 vCPUs (AMD EPYC, Intel Xeon).", "LDA single point and bands in VASP (9 atoms): 77 s on 16 vCPUs (AMD EPYC).", "r²SCAN+rVV10 single points with spin in VASP (9 atoms): 735 s on 16 vCPUs (AMD EPYC).", "r²SCAN+rVV10 single points of the layers, together and alone, in VASP (9 atoms): 225 s on 16 vCPUs (AMD EPYC).", "HSE06-D3(BJ) single point in VASP (9 atoms): 2,080 s on 32 vCPUs (AMD EPYC)."]}